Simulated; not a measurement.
{"formula": "PdIBr", "space_group": "P2_1/c", "property": "orbital make-up of the electronic states", "method": {"name": "r²SCAN+rVV10, with Löwdin's projections of the states", "program": "our DFT code", "known_error": "In our tests on 61 crystals, our DFT code and VASP agreed within 0.05 eV on a centre and 1 point on a share nine times in ten, but another choice of orbitals often changes a share by 10 to 60% of itself, and typically moves a centre by 0.1 eV, or by 0.3 for an early metal's d and 0.7 for a metal's p."}, "notes": ["Our DFT code projects the states on free atoms' orbitals, made orthogonal by Löwdin's method, and our own script averages over energy, so counts and shares are approximate.", "A shell's centre is the mean energy of the middle 80% of its filled states, over all its element's atoms, and its marks are the means around their 10% and 90% points. Its count includes its share of the bonds, so a formally empty shell has one too.", "Energies are from the valence-band top, and states are counted down to −12 eV, or −17 for I 5p and Br 4p. A shell may have gaps between its marks, so its centre is a mean and needn't be a level. Weight in a distant band can pull a mark far out, and the centre too.", "The shares of the highest filled and the lowest empty state are means over any states that are degenerate with them. Those within 0.3 eV can differ, since a flatter band nearby can outweigh that state.", "The rest of the states lies in shells that aren't named, such as most elements' outer s, or in no orbital, as between the atoms. Most metals' empty p shells aren't projected on, so their neighbours' counts and shares take in part of that weight.", "These states are calculated without spin–orbit coupling, which would split Br 4p and I 5p."], "caution": "The crystal's structure or ground state is in some doubt; see the notes after the results.", "values": {"filled_shells": {"Pd 4d": {"electrons_per_atom": 9.0, "centre_eV": -2.14, "lower_mark_eV": -4.4, "upper_mark_eV": -0.5}, "I 5p": {"electrons_per_atom": 5.0, "centre_eV": -2.64, "lower_mark_eV": -4.8, "upper_mark_eV": -0.4}, "Br 4p": {"electrons_per_atom": 5.3, "centre_eV": -2.78, "lower_mark_eV": -4.7, "upper_mark_eV": -0.7}}, "shares_within_0.3_eV_of_the_valence_band_top_percent": {"Pd 4d": 43, "I 5p": 34, "Br 4p": 19, "the rest": 4}, "shares_within_0.3_eV_of_the_conduction_band_bottom_percent": {"Pd 4d": 39, "I 5p": 37, "Br 4p": 18, "the rest": 6}, "shares_of_the_highest_filled_state_percent": {"Pd 4d": 37, "I 5p": 36, "Br 4p": 23, "the rest": 3}, "shares_of_the_lowest_empty_state_percent": {"Pd 4d": 40, "I 5p": 36, "Br 4p": 16, "the rest": 7}}, "structure": {"cell": {"a": 6.476, "b": 8.255, "c": 6.671, "beta": 104.69}, "sites": [["Pd", "4e", 0.248, 0.1311, 0.5001], ["I", "4e", 0.017, 0.5918, 0.7694], ["Br", "4e", 0.4672, 0.1647, 0.244]], "relaxed_in": "r²SCAN+rVV10", "starting_structure": "a calculated one, made by putting other elements into a structure from the Materials Project or the Crystallography Open Database and relaxing it with the learned potential PET-OMat"}, "ground_state": {"method": "r²SCAN+rVV10", "program": "our DFT code", "energy_above_hull_meV_per_atom": 0, "magnetic_order": "none"}, "notes_on_the_results": {"notes": ["The remaining notes are on the crystal's structure and ground state.", "In our tests on compounds of Rh, Ir, Pd, Pt or Au with oxygen or a halogen, so narrow a gap in r²SCAN+rVV10 was typically 45 to 65% narrower than HSE06's, which may itself be too wide."]}, "run_times": {"this_property": ["Our DFT code, r²SCAN+rVV10 single point with density of states (12 atoms, 100 k-points, 567-point k-mesh for the density of states): 39 s on 16 vCPUs (Intel Xeon)."]}}